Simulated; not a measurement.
{"formula": "Bi2TeS2", "space_group": "R3m", "property": "point defect", "of": {"defect": "Te vacancy"}, "method": {"name": "HSE06 supercell at one k-point, with the atoms held where r²SCAN+rVV10 left them after a search in PBEsol, and corrected for its size", "program": "VASP 6.6.1, with our DFT code for the band gap and the permittivities, our DFT code for the step to the valence-band top, and pydefect 0.10.1 for the correction", "known_error": "Seven anion vacancies' levels were 0.5 eV from measured ones on average. Any check of this hybrid's levels against measurement, here or in the notes, used r²SCAN's step from the supercell's highest filled level to the valence-band top. None was repeated with the hybrid's own step, which is used here. That step is calculated in our DFT code, and is taken to be the same in VASP."}, "notes": ["Charges from +2 to 0 were calculated, in a supercell of 50 atoms whose images lie 10.9 Å apart. There, at one mean-value k-point, away from Γ, VASP relaxed seven defect structures with PBEsol, and then, with r²SCAN+rVV10, the best at each charge that the defect held. A relaxation stops, often at its first step in the second functional, once it is predicted to gain under 4 meV more in the first or 8 meV in the second, and that gain is counted. One that runs out of steps may have up to 50 meV left. The size correction (after Kumagai and Oba) uses a static permittivity of 14 to 89 by axis.", "The remaining notes are on the crystal's structure and ground state.", "The ground state's two gaps alone don't show whether spin–orbit coupling has inverted the bands.", "Without spin–orbit coupling, the gap in r²SCAN+rVV10 of a compound of Pb, Bi or Po can be far wider than the real one, as it is in PbTe and Bi₂Te₃.", "With spin–orbit coupling a gap in r²SCAN+rVV10 is usually too narrow, unless the bands are inverted, so it needn't be nearer the real one than the gap without."], "caution": "Some of these results are doubtful; see the notes after them.", "values": {"host_band_gap_eV": 1.16, "stable_charges": [2, 0], "further_charges_may_be_stable": true, "transition_levels": [{"charges": "+2/0", "above_valence_band_eV": 0.87, "below_conduction_band_eV": 0.28}]}, "structure": {"cell": {"a": 4.135, "c": 29.173}, "sites": [["Bi", "3a", 0, 0, 0], ["Bi", "3a", 0, 0, 0.2097], ["Te", "3a", 0, 0, 0.3957], ["S", "3a", 0, 0, 0.6035], ["S", "3a", 0, 0, 0.829]], "relaxed_in": "r²SCAN+rVV10", "starting_structure": "a calculated one, made by putting other elements into a structure from the Materials Project or the Crystallography Open Database and relaxing it with the learned potential PET-OMat"}, "ground_state": {"method": "r²SCAN+rVV10", "program": "our DFT code", "energy_above_hull_meV_per_atom": 21, "magnetic_order": "none"}, "notes_on_the_results": {"notes": ["VASP then ran HSE06 on three of the defect's structures and on the perfect cell, with the atoms held. Those are the states that were stable in r²SCAN or might become so, and the hybrid hasn't tested any other charge. The valence-band top is the perfect cell's highest level, moved by HSE06's own step from its k-point to the true top, and the gap of 1.2 eV is HSE06's by our DFT code. These values leave out spin–orbit coupling, which narrows the ground state's gap by 0.73 eV. The step from the perfect cell's highest filled level to the valence-band top is 0.23 eV, by two HSE06 runs in our DFT code on r²SCAN+rVV10's structures: the perfect supercell at its one k-point, and the crystal's own cell on a k-mesh. Having only one k-point shifts that level, usually downwards through the exact exchange, and counting the step from it cancels that error.", "As the Fermi level rises through the gap, the defect's charge goes from +2 to 0. (+2/0) lies 0.87 eV above the valence-band top and 0.28 eV below the conduction-band bottom. It takes more than one electron at once (negative U), and there the charge +1 lies 0.21 eV higher. No negative state was found to be stable in the gap.", "Counting from the valence-band top, the study from r²SCAN+rVV10's energies, in the same gap, has (+2/0) at 0.75 eV.", "At a charge of +2, its 3 nearest Bi (at first 3.00 Å away) move about 0.1 Å outwards. At a charge of 0, its 3 nearest Bi (at first 3.00 Å away) move by up to 0.3 Å inwards.", "No run was made at a negative charge, since the search stops where PBEsol shows no level of the defect's own for more electrons, so such a state isn't ruled out."]}, "run_times": {"this_property": ["Our DFT code, r²SCAN single point, 2 runs (5 atoms): 4 s (100 k-points) and 9 s (338 k-points) on 4 vCPUs.", "Our DFT code, r²SCAN single point with band energies, 3 runs (5 atoms): from 5 s (200 k-points, bands at 7 k-points) to 20 s (200 k-points, bands at 104 k-points) on 4 vCPUs (Intel Xeon), summing to 31 s.", "Our DFT code, HSE06 single point with band energies (5 atoms, 121 k-points, bands at 4 k-points): 70 s on 16 vCPUs (Intel Xeon).", "Our DFT code, r²SCAN DFPT Γ-point phonons, permittivity and Born charges with their ground state (5 atoms, 200 k-points, 675-point k-mesh for the density and further k-points of its own for the field's response): 1.7 min on 4 vCPUs (AMD EPYC).", "pydefect, finite-size charge corrections, 8 runs: 2 to 3 s each on 4 vCPUs, summing to 22 s.", "Our DFT code, HSE06 single point of the perfect supercell for the step to the valence-band top (50 atoms, 1 k-point): 48 s on 16 vCPUs (Intel Xeon).", "Our DFT code, HSE06 single point with band edges for the step to the valence-band top (5 atoms, 147 k-points): 40 s on 16 vCPUs (Intel Xeon).", "Its runs, timed or not, include those on the perfect crystal, and the semilocal search for the defect's structures."]}}